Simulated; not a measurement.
{"formula": "Cs3LiCu2Br8", "space_group": "P-3m1", "property": "band gap", "method": {"name": "HSE06, without phonons or spin–orbit coupling", "program": "The DFT code, with its own PAW data", "known_error": "In our tests on 44 magnetic insulators of 3d metals, HSE06 missed the measured gap, mostly an edge of absorption, by 0.7 eV on average, and was usually too wide."}, "notes": ["The remaining notes are on the crystal's structure and ground state.", "Without a U, r²SCAN+rVV10 can turn an insulating oxide or halide with moments into a metal.", "r²SCAN+rVV10 can give a metal moments that are too large, or that the real one lacks, and can choose the wrong order."], "caution": "The crystal's structure or ground state is in some doubt; see the notes after the results.", "structure": {"cell": {"a": 7.342, "c": 9.861}, "sites": [["Cs", "1a", 0, 0, 0], ["Cs", "2d", "1/3", "2/3", 0.3722], ["Li", "1b", 0, 0, 0.5], ["Cu", "2d", "1/3", "2/3", 0.7837], ["Br", "2d", "1/3", "2/3", 0.0189], ["Br", "6i", 0.1629, 0.8371, 0.6793]], "relaxed_in": "r²SCAN+rVV10", "starting_structure": "a calculated one from the Alexandria database"}, "values": {"band_gap_eV": 1.03, "gap_type": null, "least_direct_gap_eV": null, "sizes_of_the_largest_moments_within_atomic_spheres_μB": {"Cu": 0.64}}, "ground_state": {"method": "r²SCAN+rVV10", "program": "dft", "energy_above_hull_meV_per_atom": 60, "band_gap_eV": 0.0, "magnetic_order": "ferromagnetic", "kind_of_order_is_decided_in_this_method": false}, "notes_on_the_results": {"notes": ["By itself the majority spin has a gap of 5.28 eV, and the minority spin one of 1.03.", "The band edges were sought over the whole zone, but the least direct gap wasn't.", "HSE06's state is the lowest that the DFT code found in a search among other orbitals, spin states and valences, in the ground state's cell and magnetic order.", "It lies 44 meV per atom below the state that HSE06 reaches without a search, which has no gap.", "Its orbitals appear to be complex ones, which carry currents even without spin–orbit coupling, since the DFT code gave up the symmetry between k and −k for them.", "Exact exchange can favour those in a structure that is held symmetric, whereas a distortion might favour real orbitals, with another gap.", "The search can miss a lower state, and doesn't try orders of the charges or orbitals that need a larger cell.", "The gap is from a k-mesh of 36 points, and changes by under 1% on one of 96.", "The structure was relaxed as a metal's, since r²SCAN+rVV10 leaves it no gap.", "The remaining notes are on the crystal's structure and ground state.", "The magnetic order is undecided, since the lowest states are too close to rank with confidence.", "The ground state's Fermi level lies about 0.2 eV below a gap of about 3.9 eV, with 2 holes between them for every 14 atoms."]}, "run_times": {"this_property": ["HSE06 single point (14 atoms, 36 k-points, spin-polarised): 42 s on 16 vCPUs (Intel Xeon).", "HSE06 search for a lower state of the electrons (14 atoms, 36 k-points, spin-polarised): 29 min on 16 vCPUs (Intel Xeon).", "HSE06 single point with a search for the band edges (14 atoms, 36 k-points, spin-polarised): 4.8 min on 16 vCPUs (Intel Xeon).", "HSE06 single point with a search for the band edges, on a denser k-mesh (14 atoms, 96 k-points, spin-polarised): 4.9 min on 16 vCPUs (Intel Xeon).", "Together these used 11 vCPU-hours."]}}